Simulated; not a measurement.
{"formula": "CaBiAuSe3", "space_group": "P2_1/m", "property": "electric field gradients and quadrupole couplings", "method": {"name": "r²SCAN+rVV10", "program": "dft", "known_error": "These runs use's own PAW data, which differ from the ground state's."}, "notes": ["Spin–orbit coupling is left out, which can move the gradients at and beside Bi and Au. In our tests it moved some heavy elements' by next to nothing, and Bi's in Bi₂Se₃ by over half."], "caution": "Some of these results are doubtful; see the notes after them.", "values": {"sites": {"Ca": {"Vzz_1e21_V_per_m2": 0.36, "asymmetry": 0.07, "isotope": "43Ca", "quadrupole_coupling_size_MHz": 0.358, "highest_NQR_line_MHz": 0.077}, "Bi": {"Vzz_1e21_V_per_m2": -11.6, "asymmetry": 0.65, "Vzz_axis": "at 21° to its shortest bond (to Se)", "isotope": "209Bi", "quadrupole_coupling_size_MHz": 119, "highest_NQR_line_MHz": 19.1}, "Au": {"Vzz_1e21_V_per_m2": 32.1, "asymmetry": 0.25, "isotope": "197Au", "quadrupole_coupling_size_MHz": 424, "highest_NQR_line_MHz": 214}, "Se1": {"Vzz_1e21_V_per_m2": -21.2, "asymmetry": 0.06}, "Se2": {"Vzz_1e21_V_per_m2": 17.2, "asymmetry": 0.43}, "Se3": {"Vzz_1e21_V_per_m2": -27.1, "asymmetry": 0.25}}}, "structure": {"cell": {"a": 8.138, "b": 3.989, "c": 10.078, "beta": 116.69}, "sites": [["Ca", "2e", 0.2662, 0.25, 0.2431], ["Bi", "2e", 0.7435, 0.25, 0.1645], ["Au", "2e", 0.1122, 0.25, 0.499], ["Se", "2e", 0.0516, 0.25, 0.8936], ["Se", "2e", 0.5467, 0.25, 0.8604], ["Se", "2e", 0.6828, 0.25, 0.4992]], "relaxed_in": "r²SCAN+rVV10", "starting_structure": "a guess, made by putting other elements into a known structure and scaling its cell"}, "ground_state": {"method": "r²SCAN+rVV10", "program": "dft", "energy_above_hull_meV_per_atom": 95, "magnetic_order": "none"}, "notes_on_the_results": {"notes": ["The gradients are for atoms at rest. Vzz is the tensor's principal value of largest size. A coupling is the size of eQVzz/h, for the isotope's tabulated quadrupole moment Q (Stone, IAEA, INDC(NDS)-0833, 2021, and for Bi arXiv:2503.19488). A site's number counts its element's sites in the structure's order.", "By Löwdin's projections in the DFT code, Bi's p orbital along the axis of Vzz holds 0.82 electrons, and the two across it 0.78 each on average. These counts move charge from anions to cations, so they compare only between sites with like neighbours, and to about 0.03 electron. In our tests an imbalance of under 0.2 electron followed the gradient poorly.", "The gradient at Au is less sure than the known error says. Those of linear gold(I) were 11 to 38% too small, and those of square-planar gold(III) up to 1.9 mm/s off, most of all where the measured one is near zero.", "At Ca, Au, Se1, Se2 and Se3, a coarser mesh of k-points may change the gradient by up to a quarter, or by 0.04 × 10²¹ V/m² where it is small.", "The remaining notes are on the crystal's structure and ground state.", "The crystal's relaxation moved far from the starting structure."]}, "run_times": {"this_property": ["r²SCAN+rVV10 single point with electric field gradients (12 atoms, 672 k-points): 26 s on 16 vCPUs (Intel Xeon).", "r²SCAN+rVV10 single point with electric field gradients on a coarser k-mesh as a check (12 atoms, 320 k-points): 64 s on 4 vCPUs (Intel Xeon).", "r²SCAN+rVV10 single point (12 atoms, 320 k-points): 28 s on 16 vCPUs (AMD EPYC).", "Together these used 19 vCPU-minutes."]}}